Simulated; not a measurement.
{"formula": "Li2TlI2Br", "space_group": "P-4m2", "property": "relaxed structure and formation energy", "method": {"name": "r²SCAN+rVV10", "program": "our DFT code"}, "notes": ["A learned potential took the relaxation's first steps, and DFT finished it. No distortion of lower symmetry was looked for, except any that an order of spins or orbitals brings, so the crystal may be unstable against one.", "The values with spin–orbit coupling rest on a further run, with no atom moved. All the others leave it out. In our tests on six compounds, our DFT code and VASP differed by 0.01 eV per atom on average in the coupling's effect on the formation energy.", "The hull is built from a list of measured and predicted phases of these elements, in the same method. Most of those were relaxed by a learned potential and then loosely by DFT, which in a few left the potential's cell as it was.", "Without spin–orbit coupling, which lowers free atoms of Tl, Pb, Bi and Po, the cohesive energy is too high.", "The formation energy is relative to bcc Li, hcp Tl, solid I₂ and solid Br₂.", "Our list of phases has no other structure of this formula, so none was compared.", "Without spin–orbit coupling, the gap in r²SCAN+rVV10 of a halide of Tl or Pb is typically about 10% too narrow.", "With spin–orbit coupling a gap in r²SCAN+rVV10 is usually too narrow, so it needn't be nearer the real one than the gap without."], "structure": {"cell": {"a": 4.246, "c": 10.324}, "sites": [["Li", "2g", 0, 0.5, 0.3674], ["Tl", "1a", 0, 0, 0], ["I", "2f", 0.5, 0.5, 0.1984], ["Br", "1d", 0, 0, 0.5]], "relaxed_in": "r²SCAN+rVV10", "before_relaxation": {"source": "a calculated one, made by putting other elements into a structure from the Materials Project or the Crystallography Open Database and relaxing it with the learned potential PET-OMat", "space_group": "P-4m2", "cell": {"a": 4.34, "c": 10.352}, "sites": [["Li", "2g", 0, 0.5, 0.3681], ["Tl", "1a", 0, 0, 0], ["I", "2f", 0.5, 0.5, 0.2001], ["Br", "1d", 0, 0, 0.5]]}}, "values": {"formation_energy_eV_per_atom": -1.251, "energy_above_hull_meV_per_atom": 24, "cohesive_energy_eV_per_atom": 2.91, "band_gap_eV": 3.2, "gap_is_direct": false, "least_direct_gap_eV": 3.73, "density_g_per_cm3": 4.93, "volume_Å3_per_atom": 31.01, "magnetic_order": "none", "formation_energy_with_spin_orbit_eV_per_atom": -1.214, "band_gap_with_spin_orbit_eV": 2.56, "least_direct_gap_with_spin_orbit_eV": 3.25, "dimensions_of_bonding": 3, "is_polar": false, "nearest_neighbours_Å": {"Li–Br": 2.53, "Li–I": 2.75, "Tl–I": 3.63}, "neighbours": {"Li": "2 Br at 2.53 Å and 2 I at 2.75 Å [LiBr₂I₂ tetrahedron, angles 101 to 114°]", "Tl": "8 I at 3.63 Å [TlI₈ cube]", "I": "2 Li at 2.75 Å (101° apart) and 4 Tl at 3.63 Å", "Br": "4 Li at 2.53 Å"}, "lowest_mixture_of_other_formulas": [{"formula": "LiBr", "space_group": "Fm-3m", "share_of_atoms": 0.333, "formation_energy_eV_per_atom": -1.736, "structure_is_from": "the Materials Project"}, {"formula": "LiI", "space_group": "Fm-3m", "share_of_atoms": 0.333, "formation_energy_eV_per_atom": -1.365, "structure_is_from": "the Materials Project"}, {"formula": "TlI", "space_group": "Cmcm", "share_of_atoms": 0.333, "formation_energy_eV_per_atom": -0.724, "structure_is_from": "the Materials Project"}], "energy_above_that_mixture_meV_per_atom": 24}, "notes_on_the_results": {"notes": ["Through its 2 I and 2 Br, Li shares edges with 2 Tl, and corners with 8 Li (Li–Br/I–Li 101 to 114°) and 4 Tl. Through its 8 I, Tl shares faces with 4 Tl, edges with 4 Li and 4 Tl, and corners with 8 Li.", "No moments survive from a start with parallel spins.", "The band gap is indirect, from X to A. The least direct gap lies at Z."], "on_the_method": {"known_error": "On compounds with a large volume per atom in our tests, it missed measured formation enthalpies by 0.06 eV per atom and volumes by 1.7% on average. Its competing phases and elements may have used any of our builds. Put on one zero, their energies agreed within 0.13 meV per atom in nine of ten, but about one magnetic run in fifty ended in another state."}}, "run_times": {"relaxation_and_ground_state": ["The learned potential PET-MAD, first guess at the structure, which DFT may not use (6 atoms): 9 s on 4 vCPUs (AMD EPYC).", "Our DFT code, r²SCAN+rVV10 single point, 2 runs (6 atoms): 4 s (32 k-points) and 9 s (64 k-points, spin-polarised) on 4 vCPUs (Intel Xeon).", "Our DFT code, r²SCAN+rVV10 relaxation, 2 runs (6 atoms): 9 s (196 k-points, 2 steps) and 11 s (64 k-points, 5 steps) on 4 vCPUs (Intel Xeon).", "Our DFT code, r²SCAN+rVV10 single point with band energies, 2 runs (6 atoms, 64 k-points): 9 s (bands at 38 k-points) and 10 s (bands at 60 k-points) on 4 vCPUs (Intel Xeon).", "Our DFT code, r²SCAN+rVV10+SOC single point with band energies (6 atoms, 32 k-points, bands at 11 k-points): 11 s on 4 vCPUs (Intel Xeon).", "Our DFT code, r²SCAN+rVV10+SOC single point with band energies (6 atoms, 32 k-points, with a search for the band edges over many further k-points): 7 s on 16 vCPUs (Intel Xeon).", "Together these used 6.7 vCPU-minutes."]}}